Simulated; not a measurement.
{"molecule": "TaO(OH)(OtBu)2", "what": "The cross section and rate for the ionisation of bis(tert-butoxo)(hydroxo)oxotantalum by electrons, with its polarisability, in the gas", "formula": "C8H19O4Ta", "ligands": {"OH": "hydroxo", "OtBu": "tert-butoxo"}, "about": "Each species is calculated as one molecule in vacuum, in its lowest form found. Molecules are chosen to fill series, and some have never been made.", "method": {"structure": "The lowest form found of the neutral, a singlet, from starts that the learned potential OrbMol-v2 proposed. It was relaxed in ωB97X-D3(BJ), in PySCF.", "cross_section": "The binary-encounter-Bethe (BEB) model of Kim and Rudd (Phys. Rev. A 50, 3954), a formula with no fitted constant, on the binding and kinetic energies of Hartree–Fock orbitals from PySCF 2.15.1. Those are in def2-TZVP. The level with the largest share (92%) of the orbital that ωB97X-D3(BJ)'s ion lacks is moved to ωB97M-V's vertical ionisation energy, as is any that lies above that, and the others keep Hartree–Fock's energies, which are often too deep. The rates depend strongly on those levels, so they're rougher than the peak. It's the total over all the ions that a collision gives, but leaves out excitation followed by autoionisation. Orbitals of like energies are listed together. Atoms beyond Ne have that basis uncontracted, and SBKJC core potentials, after Huo and Kim (Chem. Phys. Lett. 319, 576). Ionisation from those cores is left out.", "on_G₀W₀'s_levels": "The same sum, on ωB97X-D3(BJ)'s orbitals in that basis, with their binding energies from PySCF's G₀W₀ (density-fitted, by analytic continuation), and with no level moved. Each estimates a band of the photoelectron spectrum, without spin–orbit coupling, though beyond about 20 eV a real band often breaks up into satellites. Levels that DFT puts deeper than 40 eV only keep DFT's energies, and are marked so. A level's make-up is Löwdin's, in the free atoms' orbitals.", "dipole_and_polarisability": "ωB97M-V without its VV10 term, in PySCF, with all electrons in x2c-TZVPPall and diffuse functions. The polarisability is the electronic part alone, from the dipole in small static fields."}, "checks_against_measurements": ["On 1 measured peak cross section of a transition metal's compound, BEB on Hartree–Fock's levels is off by 0.30 Å² (2.0%), but that is too few to judge. BEB on G₀W₀'s levels is off by 9.7%.", "The rates, and the cross sections away from the peak, aren't checked.", "On 23 measured first photoelectron bands of transition metals' compounds (mostly closed shells), G₀W₀ is off by a mean of 0.25 eV (2.6%) and at most 0.7 eV, which passes the limit of 5% that was set beforehand. Their deeper levels aren't checked.", "On 16 measured polarisabilities (of hydrides, halides, three metallocenes and OsO4), ωB97M-V is off by a mean of 0.31 Å³ (3.6%), which passes the limit of 6% that was set beforehand, as do its trends. It had no case like this one, so this counts as unchecked."], "vertical_ionisation_energy_eV": {"ωB97M-V": 10.03, "PBE0-D3(BJ)": 9.49, "r²SCAN-D4": 9.12, "B2GP-PLYP-D3(BJ)": 9.83}, "Hartree–Fock_orbitals_[binding_eV,kinetic_eV,electrons]": [[11.8, 52.3, 2, "moved to the ionisation energy"], [12.0, 50.2, 4], [12.3, 47.2, 2], [12.8, 51.7, 4], [13.5, 54.6, 2], [13.7, 40.3, 6], [14.1, 29.0, 4], [14.2, 39.0, 2], [14.4, 45.7, 2], [14.6, 37.3, 4], [14.8, 48.7, 2], [15.3, 30.9, 4], [15.4, 34.1, 4], [17.1, 33.2, 8], [17.6, 36.0, 4], [18.8, 52.7, 2], [20.9, 44.3, 4], [25.6, 34.9, 8], [28.9, 42.2, 4], [32.2, 80.7, 2], [35.8, 71.8, 4], [36.3, 69.0, 2], [51.2, 46.1, 6], [89.7, 35.9, 2], [305.8, 435.9, 16], [559.1, 794.4, 8]], "BEB_cross_section_Å²": {"12 eV": 0.191, "15 eV": 1.78, "20 eV": 7.77, "30 eV": 17.5, "50 eV": 26.6, "70 eV": 29.2, "100 eV": 29.2, "200 eV": 24.1, "500 eV": 14.6, "1000 eV": 8.94}, "its_peak": {"eV": 84, "Å²": 29.5}, "BEB_rate_coefficient_for_Maxwellian_electrons_m³_per_s": {"kT = 2 eV": {"value": 2.9e-16, "with_the_methods'_highest_and_lowest_ionisation_energies": [2.9e-16, 3.5e-16]}, "kT = 3 eV": {"value": 3.2e-15, "with_the_methods'_highest_and_lowest_ionisation_energies": [3.2e-15, 3.5e-15]}, "kT = 5 eV": {"value": 2.7e-14, "with_the_methods'_highest_and_lowest_ionisation_energies": [2.7e-14, 2.8e-14]}, "kT = 10 eV": {"value": 1.7e-13, "with_the_methods'_highest_and_lowest_ionisation_energies": [1.7e-13, 1.7e-13]}}, "on_G₀W₀'s_levels": {"G₀W₀_levels_[binding_eV,kinetic_eV,electrons,make-up]": [[10.2, 58.3, 2, "65% O 2p, 27% C 2p"], [10.6, 56.9, 4, "62% O 2p, 28% C 2p"], [10.9, 52.4, 2, "58% O 2p, 27% C 2p"], [11.3, 57.1, 4, "80% O 2p"], [11.9, 50.6, 2, "46% O 2p, 31% C 2p"], [12.5, 41.9, 4, "45% C 2p, 31% O 2p"], [12.7, 38.7, 4, "44% C 2p, 26% H 1s"], [12.9, 42.4, 2, "41% O 2p, 27% C 2p"], [13.0, 49.9, 2, "59% O 2p"], [13.2, 30.4, 4, "55% C 2p, 40% H 1s"], [13.5, 38.6, 4, "45% C 2p, 27% H 1s"], [14.2, 30.8, 8, "52% C 2p, 30% H 1s"], [15.6, 31.4, 8, "59% C 2p, 20% H 1s"], [16.1, 35.7, 4, "52% C 2p"], [17.0, 54.0, 2, "69% O 2p"], [18.6, 46.2, 4, "26% O 2p, 22% C 2s"], [22.6, 35.7, 8, "47% C 2s, 32% H 1s"], [24.9, 44.4, 4, "51% C 2s"], [26.1, 82.2, 2, "81% O 2s"], [30.4, 70.5, 6, "64% O 2s"], [45.9, 46.0, 6, "95% Ta 5p", "DFT's"], [80.0, 36.4, 2, "97% Ta 5s", "DFT's"], [279.8, 435.5, 16, "99% C 1s", "DFT's"], [522.7, 793.8, 8, "100% O 1s", "DFT's"]], "BEB_cross_section_Å²": {"12 eV": 0.563, "15 eV": 3.64, "20 eV": 11.2, "30 eV": 22.3, "50 eV": 31.9, "70 eV": 34.4, "100 eV": 34.0, "200 eV": 27.6, "500 eV": 16.5, "1000 eV": 10.1}, "its_peak": {"eV": 79, "Å²": 34.6}, "BEB_rate_coefficient_for_Maxwellian_electrons_m³_per_s": {"kT = 2 eV": 5.2e-16, "kT = 3 eV": 5.2e-15, "kT = 5 eV": 3.9e-14, "kT = 10 eV": 2.2e-13}, "agreement": "Its first level, at 10.24 eV, is 2% above ωB97M-V's vertical ionisation energy. Its peak is 17% above that on Hartree–Fock's levels, and its rate at kT = 3 eV is 62% above theirs."}, "in_ωB97M-V": {"dipole_moment_D": 1.03, "mean_polarisability_Å³": 22.7}, "atoms_in_ωB97X-D3(BJ)_Å": "Ta 0.000 0.000 0.000; O -0.077 1.207 -1.235; O 1.318 -1.321 -0.466; H 1.874 -1.357 -1.249; C -3.900 -1.713 0.325; C -3.033 -0.652 -0.351; C -3.511 0.759 -0.005; C -2.982 -0.857 -1.865; O -1.703 -0.811 0.168; H -3.892 -1.573 1.417; H -4.941 -1.648 -0.030; H -3.515 -2.719 0.101; H -3.489 0.911 1.085; H -2.860 1.509 -0.482; H -4.541 0.921 -0.359; H -3.986 -0.758 -2.306; H -2.323 -0.106 -2.329; H -2.596 -1.861 -2.100; C 1.024 2.006 3.630; C 0.671 2.158 2.151; C 1.816 2.804 1.370; C -0.628 2.943 1.968; O 0.466 0.834 1.635; H 1.196 2.991 4.092; H 0.205 1.503 4.167; H 1.936 1.401 3.743; H 1.557 2.871 0.301; H 2.018 3.821 1.743; H 2.734 2.206 1.476; H -0.878 3.021 0.898; H -0.532 3.961 2.375; H -1.455 2.436 2.489", "run_times": ["ωB97X-D3(BJ) relaxations of a neutral species, with its vibrations, and its single points in four functionals and with spin–orbit coupling, and its ions at that structure, its Hartree–Fock orbitals and its dipole in small fields, in PySCF (32 atoms): 2,925 s on 16 vCPUs (Intel Xeon).", "ωB97X-D3(BJ) single points of a neutral and its cation, with the neutral's Hartree–Fock orbitals and G0W0 levels, in PySCF (32 atoms): 434 s on 32 vCPUs (Intel Xeon)."]}